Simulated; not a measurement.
{"formula": "MoCrFe4", "space_group": "F-43m", "property": "optical response and colour of a metal", "method": {"name": "r²SCAN", "program": "dft", "known_error": "In our tests on 21 metals, its reflectance near 633 nm missed the measured one by 4 percentage points in the median, but by 19 to 28 in copper, TiN and AuAl₂, and in an earlier test by 38 in VN."}, "notes": ["The spectrum is that of independent particles, without local fields or spin–orbit coupling. The free electrons' damping isn't calculated, but taken as 0.1 eV. The transitions between bands are smeared by 0.1 eV, and their lifetimes, which would smooth peaks and dips, are left out.", "A reflectance is a flat surface's at normal incidence, and the colour is that of its mirror reflection in daylight. They and ε are means over polarisations. The film is free-standing and has that mean ε, and the sunlight is AM1.5G. The sphere is far smaller than the wavelength, and a value for a range is a mean over photon energy.", "These are the figures of the magnetic order that is given, and can change much with that order. The plasma energy and colour can be far off if the moments are false.", "The lowest plasmon is taken as the first energy at which ε₁ rises through zero with an ε₂ under 2, or under 5 if that zero is sharp. The strongest peak of energy loss can lie far higher. Over 8 eV ε₁ often grazes zero, so the plasmon can be many eV wide, and another zero could have counted. Its energy hasn't been tested against measurement.", "The remaining notes are on the crystal's structure and ground state.", "r²SCAN puts the magnetic metals Cr, Fe and Co too low in energy beside many of their compounds, so one that has been made can seem unstable, most of all where that element is among its competing phases.", "r²SCAN can give a metal moments that are too large, or that the real one lacks, and can choose the wrong order."], "values": {"unscreened_plasma_energy_of_free_electrons_eV": 3.16, "lowest_plasmon_eV": 9.69, "interband_onset_eV": null, "reflectance_percent": {"450 nm": 56, "550 nm": 65, "633 nm": 63, "650 nm": 63}, "permittivity_at_633_nm": {"ε1": 0.97, "ε2": 39}, "interband_ε2": {"0.5 eV": 59, "0.75 eV": 40, "1 eV": 46, "1.25 eV": 45, "1.5 eV": 46, "2 eV": 39, "3 eV": 20, "5 eV": 9.6}, "colour_CIELAB": {"L*": 84, "a*": -2, "b*": 7, "C*": 7}, "sunlight_absorbed_by_an_opaque_piece_percent": 38, "daylight_through_a_10_nm_film_percent": 13, "absorption_of_a_small_sphere_in_water_um2_per_um3": {"400 to 700 nm": 11, "700 to 1350 nm": 2.8}, "mean_interband_ε2_from_800_to_2500_nm": 46}, "structure": {"cell": {"a": 6.748}, "sites": [["Mo", "4a", 0, 0, 0], ["Cr", "4c", 0.25, 0.25, 0.25], ["Fe", "16e", 0.6245, 0.6245, 0.6245]], "relaxed_in": "r²SCAN", "starting_structure": "a calculated one from the Alexandria database"}, "ground_state": {"method": "r²SCAN", "program": "dft", "energy_above_hull_meV_per_atom": 203, "magnetic_order": "ferrimagnetic"}, "notes_on_the_results": {"notes": ["The mean ε₁ first rises through zero at 0.37 eV, but with an ε₂ of 79 that is too damped to count as a plasmon. The lowest zero that is sharp, or has little loss, is the plasmon at 9.69 eV.", "The mean ε₂ of the transitions between bands is already over 1 at 0.3 eV, the lowest energy that is looked at, so no onset is given. A clear window, in which it stays under 1 just above the plasmon, is looked for only where the plasmon lies under 5 eV.", "The absorption of a small sphere of it in water has no strong, clear peak between 0.5 and 5 eV, but rises to 50 μm² per μm³ by 5 eV. The sphere's plasmon needs ε₁ near −3.5 and a small ε₂."]}, "run_times": {"this_property": ["r²SCAN single point with independent-particle optics (6 atoms, 11×11×11 k-mesh, 108 bands, k·p interpolation between the k-points, spin-polarised): 2.6 min on 4 vCPUs (Intel Xeon)."]}}